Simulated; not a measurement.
{"formula": "K4V2S7", "space_group": "C2/m", "property": "relaxed structure and formation energy", "method": {"name": "r²SCAN+rVV10", "program": "dft"}, "notes": ["A learned potential took the relaxation's first steps, and DFT finished it. No distortion of lower symmetry was looked for, except any that an order of spins or orbitals brings, so the crystal may be unstable against one.", "The hull is built from a list of measured and predicted phases of these elements, in the same method. Most of those were relaxed by a learned potential and then loosely by DFT, which in a few left the potential's cell as it was.", "In our tests the cohesive energies of 22 transition metals missed by 0.4 eV per atom on average, and a compound carries its elements' errors in proportion.", "A label such as K1 counts that element's sites, in the structure's order.", "The formation energy is relative to bcc K, bcc V and orthorhombic S₈.", "Our list of phases has no other structure of this formula, so none was compared.", "The gap in r²SCAN+rVV10 is typically 20 to 30% too narrow, by our tests."], "values": {"formation_energy_eV_per_atom": -1.234, "energy_above_hull_meV_per_atom": 73, "cohesive_energy_eV_per_atom": 3.93, "band_gap_eV": 1.22, "gap_is_direct": false, "least_direct_gap_eV": 1.23, "density_g_per_cm3": 2.19, "volume_Å3_per_atom": 28.1, "magnetic_order": "none", "dimensions_of_bonding": 3, "is_polar": false, "nearest_neighbours_Å": {"V–S": 2.1, "K–S": 2.99}, "neighbours": {"K1": "8 S (2 at 3.05, 4 at 3.50 and 2 at 3.54 Å, the nearest two 180° apart) [KS₈ hexagonal bipyramid]", "K2": "6 S (4 at 2.99 and 2 at 3.34 Å) [KS₆ octahedron, uneven bonds, angles 75 to 105°]", "K3": "10 S at 3.32 to 3.91 Å", "V": "4 S (2 at 2.10, 1 at 2.13 and 1 at 2.21 Å) [VS₄ tetrahedron, angles 106 to 113°]", "S1": "2 V at 2.21 Å (180° apart) and 4 K (2 at 3.47 and 2 at 3.54 Å)", "S2 and S3": "1 V at 2.10 to 2.13 Å and 5 K at 2.99 to 3.91 Å"}, "shortest_distances_of_other_pairs_Å": {"K–V": 3.99}, "lowest_mixture_of_other_formulas": [{"formula": "K3VS4", "space_group": "Pnma", "share_of_atoms": 0.821, "formation_energy_eV_per_atom": -1.392, "structure_is_from": "the Materials Project"}, {"formula": "VS4", "space_group": "C2/c", "share_of_atoms": 0.096, "formation_energy_eV_per_atom": -0.661, "structure_is_from": "the Materials Project"}, {"formula": "V5S8", "space_group": "C2/m", "share_of_atoms": 0.083, "formation_energy_eV_per_atom": -1.218, "structure_is_from": "the Materials Project"}], "energy_above_that_mixture_meV_per_atom": 73}, "structure": {"cell": {"a": 12.319, "b": 7.084, "c": 8.688, "beta": 105.48}, "sites": [["K", "2a", 0, 0, 0], ["K", "2c", 0, 0, 0.5], ["K", "4i", 0.3356, 0, 0.268], ["V", "4i", 0.3534, 0, 0.7879], ["S", "2b", 0, 0.5, 0], ["S", "4i", 0.1973, 0, 0.8492], ["S", "8j", 0.1303, 0.2572, 0.3429]], "relaxed_in": "r²SCAN+rVV10", "before_relaxation": {"source": "a calculated one from the Open Quantum Materials Database", "space_group": "C2/m", "cell": {"a": 12.466, "b": 7.244, "c": 8.678, "beta": 105.22}, "sites": [["K", "2a", 0, 0, 0], ["K", "2c", 0, 0, 0.5], ["K", "4i", 0.3365, 0, 0.2744], ["V", "4i", 0.3537, 0, 0.788], ["S", "2b", 0, 0.5, 0], ["S", "4i", 0.1995, 0, 0.8518], ["S", "8j", 0.1326, 0.2606, 0.3461]]}}, "notes_on_the_results": {"notes": ["Through its 4 S, V shares a corner with 1 V (V–S–V 180°). That count leaves out K.", "No moments survive from a start with parallel spins.", "The band gap is indirect, from Γ to the zone-boundary point k = (1, 0, −0.5). The least direct gap lies at Γ. Here k is in the reciprocal axes of the conventional cell."], "on_the_method": {"known_error": "On compounds with a large volume per atom in our tests, it missed measured formation enthalpies by 0.06 eV per atom and volumes by 1.7% on average. Its competing phases and elements may have used any of our builds. Put on one zero, their energies agreed within 0.13 meV per atom in nine of ten, but about one magnetic run in fifty ended in another state."}}, "run_times": {"relaxation_and_ground_state": ["The learned potential PET-OMat, first guess at the structure, which DFT may not use (13 atoms): 14 s on 4 vCPUs (Intel Xeon).", "r²SCAN+rVV10 single point (13 atoms, 24 k-points, spin-polarised): 32 s on 4 vCPUs (Intel Xeon).", "r²SCAN+rVV10 single point (13 atoms, 120 k-points): 7 s on 16 vCPUs (Intel Xeon).", "r²SCAN+rVV10 relaxation (13 atoms, 24 k-points, 6 steps): 5 s on 16 vCPUs (AMD EPYC).", "r²SCAN+rVV10 single point with band energies (13 atoms, 30 k-points, bands at 61 k-points): 9 s on 16 vCPUs (Intel Xeon).", "r²SCAN+rVV10 single point with band energies (13 atoms, 30 k-points, bands at 10 k-points): 24 s on 4 vCPUs (Intel Xeon).", "Together these used 10 vCPU-minutes."]}}